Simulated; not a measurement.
{"formula": "BaGe2O5", "space_group": "Cmce", "property": "point defect", "of": {"defect": "F on O's site", "site": ["O", "8e", 0.25, 0.2536, 0.25]}, "method": {"name": "HSE06 supercell at one k-point, with the atoms held where r²SCAN left them after a search in PBEsol, and corrected for its size", "program": "VASP 6.6.1, with our DFT code for the band gap and the permittivities, and pydefect 0.10.1 for the correction", "known_error": "Twenty donors' levels were 0.13 eV from measured ones on average, but the eight deeper than 0.1 eV were 0.3 off and the worst 1.2."}, "notes": ["Only the nearest neighbours are listed, so longer bonds may be left out.", "The remaining notes are on the crystal's structure and ground state.", "The measured crystal that matches it was made under high pressure, and may be only metastable at normal pressure.", "The gap in r²SCAN is typically 20 to 30% too narrow, by our tests."], "caution": "Some of these results are doubtful; see the notes after them.", "structure": {"cell": {"a": 5.546, "b": 9.874, "c": 14.359}, "sites": [["Ba", "8f", 0, 0.1629, 0.0806], ["Ge", "8f", 0, -0.0041, 0.359], ["Ge", "8f", 0, 0.1721, 0.8176], ["O", "8e", 0.25, 0.2536, 0.25], ["O", "8f", 0, -0.0055, 0.2386], ["O", "8f", 0, 0.1676, 0.3989], ["O", "16g", 0.2437, 0.0903, 0.9063]], "relaxed_in": "r²SCAN", "starting_structure": "a measured one from the Crystallography Open Database"}, "values": {"host_band_gap_eV": 3.91, "stable_charges": [1, 0], "transition_levels": [{"charges": "+1/0", "above_valence_band_eV": 3.88, "below_conduction_band_eV": 0.02, "kind": "shallow donor"}]}, "ground_state": {"method": "r²SCAN", "program": "our DFT code", "energy_above_hull_meV_per_atom": 29, "magnetic_order": "none"}, "notes_on_the_results": {"notes": ["Charges from +1 to −1 were calculated, in a supercell of 96 atoms whose images lie 9.7 Å apart. There, at one mean-value k-point, away from Γ, VASP relaxed ten defect structures with PBEsol, and then, with r²SCAN, the best at each charge that the defect held. A relaxation stops, often at its first step in the second functional, once it is predicted to gain under 4 meV more in the first or 8 meV in the second, and that gain is counted. One that runs out of steps may have up to 50 meV left. The size correction (after Kumagai and Oba) uses a static permittivity of 11.1 to 14.9 by axis. Of three sites it is on the one that is lowest at a charge of +1, by 0.67 and 1.06 eV in PBEsol. Its other charges were started only there, and on another site its levels may differ. Of the four sites that O has, only three were calculated.", "VASP then ran HSE06 on two of the defect's structures and on the perfect cell, with the atoms held. Those are the states that were stable in r²SCAN or might become so, and the hybrid hasn't tested any other charge. The valence-band top is the perfect cell's highest level, moved by r²SCAN's step from its k-point to the true top, and the gap of 3.9 eV is HSE06's by our DFT code.", "As the Fermi level rises through the gap, the defect's charge goes from +1 to 0. (+1/0) is shallow: no deeper state of its electron was found, and a hydrogen-like model with a calculated band mass of 0.32 free-electron masses binds it by roughly 0.024 eV. No negative state was found to be stable in the gap.", "Counting from the valence-band top, the study from r²SCAN's energies, in the same gap, has (+1/0) shallow, about 0.024 eV from the conduction-band bottom by a hydrogen-like model.", "At a charge of +1, it has 2 Ge at 2.00 to 2.04 Å, where O had 2 Ge at 1.84 Å.", "At a charge of −1 the extra electrons spread widely from each of the search's usual starting structures that settled in PBEsol, whose conduction band lies too low. So three distorted starting structures were relaxed again at a k-point where that band lies 0.78 eV higher. The lowest structure that kept those electrons localised was relaxed in r²SCAN at the usual k-point, and kept them there too.", "A shallow level's depth isn't the hybrid's own, since the model takes its mass and permittivity from the study in r²SCAN. HSE06 often makes so wide a gap too narrow, by a few tenths of an eV or, in the widest, by over 2 eV, so levels may lie further from one edge or both than is given, and one just inside the true gap may be missed."]}, "run_times": {"this_property": ["Our DFT code, r²SCAN single point (32 atoms, 32 k-points): 18 s on 4 vCPUs (AMD EPYC).", "Our DFT code, HSE06 single point (32 atoms, 32 k-points): 2.7 min on 16 vCPUs (AMD EPYC).", "Our DFT code, r²SCAN single point with band energies (32 atoms, 54 k-points, bands at 4 k-points): 33 s on 4 vCPUs (AMD EPYC).", "Our DFT code, r²SCAN DFPT Γ-point phonons, permittivity and Born charges with their ground state (32 atoms, 50 k-points, further k-points of its own for the field's response): 3.4 min on 16 vCPUs (AMD EPYC).", "pydefect, finite-size charge corrections, 14 runs: 2 to 4 s each on 4 vCPUs (AMD EPYC), summing to 32 s.", "Its runs, timed or not, include those on the perfect crystal, and the semilocal search for the defect's structures."]}}